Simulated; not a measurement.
{"formula": "Nb2Ni2Zn", "space_group": "P4/mbm", "property": "orbital make-up of the electronic states", "method": {"name": "r²SCAN, with Löwdin's projections of the states", "program": "our DFT code", "known_error": "In our tests on 61 crystals, our DFT code and VASP agreed within 0.05 eV on a centre and 1 point on a share nine times in ten, but another choice of orbitals often changes a share by 10 to 60% of itself, and typically moves a centre by 0.1 eV, or by 0.3 for an early metal's d and 0.7 for a metal's p."}, "notes": ["Our DFT code projects the states on free atoms' orbitals, made orthogonal by Löwdin's method, and our own script averages over energy, so counts and shares are approximate.", "A shell's centre is the mean energy of the middle 80% of its filled states, over all its element's atoms, and its marks are the means around their 10% and 90% points. Its count includes its share of the bonds, so a formally empty shell has one too.", "In our tests against measurement (in arXiv:1505.05245 and arXiv:2007.11150), r²SCAN put the d states of Zn and Cd 1.6 to 3.2 eV too high.", "Energies are from the Fermi level, and states are counted down to −12 eV, or −17 for Nb 4d and Zn 3d. A shell may have gaps between its marks, so its centre is a mean and needn't be a level. Weight in a distant band can pull a mark far out, and the centre too.", "Densities of states are of both spins, and are converged to about 5%, except beside narrow peaks and in dips. Those at the Fermi level are averaged over about 0.1 eV, so beside a steep edge they take in its tail.", "The rest of the states lies in shells that aren't named, such as most elements' outer s, or in no orbital, as between the atoms. Most metals' empty p shells aren't projected on, so their neighbours' counts and shares take in part of that weight."], "structure": {"cell": {"a": 6.732, "c": 3.17}, "sites": [["Nb", "4g", 0.1765, 0.6765, 0], ["Ni", "4h", 0.3747, 0.8747, 0.5], ["Zn", "2b", 0, 0, 0.5]], "relaxed_in": "r²SCAN", "starting_structure": "a calculated one from the Alexandria database"}, "values": {"filled_shells": {"Nb 4d": {"electrons_per_atom": 4.5, "centre_eV": -2.66, "lower_mark_eV": -5.1, "upper_mark_eV": -0.5}, "Ni 3d": {"electrons_per_atom": 8.7, "centre_eV": -2.77, "lower_mark_eV": -4.1, "upper_mark_eV": -1.4}, "Zn 3d": {"electrons_per_atom": 9.9, "centre_eV": -7.21, "lower_mark_eV": -7.3, "upper_mark_eV": -6.9}}, "states_at_the_fermi_level_per_eV_per_atom": 0.8, "mean_states_per_eV_per_atom_in_ranges_from_the_fermi_level": {"−1.5 to 0 eV": 0.81, "−0.3 to 0 eV": 0.77, "0 to 0.3 eV": 0.79, "0 to 1.5 eV": 0.76}, "shares_at_the_fermi_level_percent": {"Nb 4d": 51, "Ni 3d": 26, "the rest": 22}, "states_at_the_fermi_level_per_eV_per_atom_of_its_element": {"Nb 4d": 1.03, "Ni 3d": 0.52, "Zn 3d": 0.015}}, "ground_state": {"method": "r²SCAN", "program": "our DFT code", "energy_above_hull_meV_per_atom": 75, "magnetic_order": "none"}, "notes_on_the_results": {"notes": ["Within 1.5 eV of the Fermi level the density of states, per eV and atom and averaged over about 0.1 eV, is highest (1.10) at −1.45 eV. Within 1.5 eV of the Fermi level it is lowest (0.44) at −0.45 eV."]}, "run_times": {"this_property": ["Our DFT code, r²SCAN single point with density of states (10 atoms, 396 k-points, 2,100-point k-mesh for the density of states): 21 s on 16 vCPUs (AMD EPYC)."]}}